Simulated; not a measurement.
{"formula": "K2LaPrS4", "space_group": "P2/m", "property": "effective masses", "method": {"name": "r²SCAN+rVV10 without spin–orbit coupling or phonons, as the bare bands' conductivity masses, averaged over each edge's carriers at 300 K", "program": "Our DFT code and BoltzTraP2 26.3.1", "known_error": "We have no test with 4f electrons in the core, and in our tests against HSE06 with spin–orbit coupling, r²SCAN's mean masses were 8% off for the electrons of 12 semiconductors and 13% off for the holes of nine, which were mostly too light."}, "notes": ["A carrier's mass is the harmonic mean over directions.", "The distance to the next band is the least at one k-point, among the states within 0.1 eV of the edge.", "Real 4f levels, which are left out, can lie within the gap, and then take the place of a band edge.", "Coordinates of k are in the reciprocal axes of the conventional cell.", "The remaining notes are on the crystal's structure and ground state.", "Pr is calculated as trivalent, with its 4f electrons held in the core, so their moment and levels are left out. Its PAW file is pslibrary's, regenerated with an added f projector that was set by agreement with VASP.", "The gap in r²SCAN+rVV10 is usually too narrow, but the 4f levels that are left out, above all Pr's and Tb's, can really lie inside a wide gap, and make the real one narrower still."], "structure": {"cell": {"a": 7.342, "b": 4.239, "c": 7.675, "beta": 108.59}, "sites": [["K", "1a", 0, 0, 0], ["K", "1e", 0.5, 0.5, 0], ["La", "1f", 0, 0.5, 0.5], ["Pr", "1g", 0.5, 0, 0.5], ["S", "2m", 0.2394, 0, 0.7124], ["S", "2n", 0.2644, 0.5, 0.2877]], "relaxed_in": "r²SCAN+rVV10", "starting_structure": "a calculated one from the Alexandria database"}, "values": {"electron_mass_mₑ": 0.66, "electron_masses_by_direction_mₑ": {"at 12° from the normal to the ab plane": 0.76, "across that direction": 0.62}, "electron_density_of_states_mass_mₑ": 1.0, "effective_density_of_conduction_states_at_300_K_per_cm3": 2.6e+19, "conduction_bottom_at": "zone-boundary point k = (0.5, 0.5, −0.5)", "distance_to_the_next_conduction_band_eV": 0.03, "hole_mass_mₑ": 1.3, "hole_masses_by_direction_mₑ": {"along b": 0.97, "along a": 0.98, "normal to the ab plane": 3.4}, "hole_density_of_states_mass_mₑ": 2.1, "effective_density_of_valence_states_at_300_K_per_cm3": 7.8e+19, "valence_top_at": "Γ", "distance_to_the_next_valence_band_eV": 0.0}, "ground_state": {"method": "r²SCAN+rVV10", "program": "our DFT code", "energy_above_hull_meV_per_atom": 0, "magnetic_order_without_4f_moments": "none"}, "notes_on_the_results": {"notes": ["Two bands meet at the valence top, to within 5 meV."]}, "run_times": {"this_property": ["Our DFT code, r²SCAN+rVV10 single point with band energies, 5 runs (8 atoms, 48 k-points): from 4 s (bands at 72 k-points) to 15 s (bands at 289 k-points) on 16 vCPUs (Intel Xeon), summing to 46 s.", "BoltzTraP2, band interpolation and Boltzmann transport (8 atoms, 7 bands, 583 irreducible k-points): 6 s on 4 vCPUs (AMD EPYC).", "Together these used 13 vCPU-minutes."]}}